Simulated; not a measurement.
{"film": "amorphous In–Ga–Zn oxide (In:Ga:Zn = 1:2:1)", "defect": "one added H", "method": "Plane-wave PAW DFT in VASP 6.6.1, with the potentials In_d, Ga_d_GW, Zn, O and H, at 450 eV, in a periodic amorphous cell of about 72 metal atoms, made self-consistent at the one k-point (¼, ¼, ¼). Each run begins with a rough one in PBEsol, which in a charged cell gives a BRMIX warning, as it starts from neutral atoms. Every run is a single point at a structure that r²SCAN relaxed in our DFT code, in a cell that a learned potential had quenched. A defect's structure is a minimum from a search about one site. It needn't be the lowest there, nor its charge the stable one. The cell has one defect for about 100 O, and a uniform background cancels any charge. Its O are matched to the perfect film's by the least movement, which also names any vacant site, and a distance from the defect is from the nearest of that site and its H. r²SCAN and LAK are meta-GGAs, and HSE06 is a screened hybrid. A shift is a core electron's binding energy, as XPS sees it, less its element's mean in the perfect cell. An initial-state shift has no hole, and is that of the depth of r²SCAN's 1s level, for the metals too. A shift with the hole comes from the cost in total energy of taking an electron from one atom's O 1s, In 3d, Ga 2p or Zn 2p shell and out of the cell, while the valence electrons relax, without spin, and the atoms and the other core electrons are held. That cost less the 1s level's depth is set against its mean over eight O, or two atoms of that metal, drawn at random from the perfect cell, and the difference is added to the initial-state shift. A defect's cell is aligned with the perfect one on the levels of the half of the atoms that lie furthest from the defect. The atoms described are any hydroxyl's O, the nearest metal to any H on metal and, where electrons are trapped, the nearby metal or pair of metals whose spheres gain most s electrons in r²SCAN. Beside an H, those must also match the metals that hold the electrons in our DFT code. If that leaves no O or no metal, the most changed one is added, which is that within 4 Å whose 1s level the defect moves most, up or down. In, Ga and Zn count as bonded to O within 2.65, 2.35 and 2.5 Å, and to H within 2.45, 2.2 and 2.25, and H to O within 1.3.", "film's_making": "The film is modelled by 8 cubic, periodic and stoichiometric cells of 171 atoms, with no surface and no hydrogen of their own. A learned potential cooled each from a melt, at 10 K/ps from 1,900 to 700 K, at no pressure. r²SCAN relaxed the cells to zero pressure, though a cube keeps a shear stress of about 1 GPa, and aged them: it put a vacancy (neutral, and +2) or a proton at each O, or a hydride beside each metal atom, relaxed, undid that and relaxed again, and kept any form that was over 0.04 eV lower with no O–O or metal–metal bond. A wider search can still find lower ones. A sputtered or ALD film isn't made so, and its structure may differ.", "known_errors": "An initial-state shift can have the wrong sign beside a defect: in our first 450 or so defects, r²SCAN's hole added 0.4 to 1.0 eV at a hydroxyl, and took 0.3 to 1.0 eV from a metal with trapped electrons, 0.2 ± 0.1 from a hydride's metal and 0.1 ± 0.2 from an O beside a vacancy. Beside a charged defect that was alone, with no free carriers, the shifts would be roughly 0.2 eV higher for each positive charge and lower for each negative one, which can be 100% of them, and that isn't added. The few drawn atoms leave the zero of the shifts with a hole unsure by about 0.04 eV, or 8% of a shift of 0.5 eV. In five defects' cells, a cutoff of 600 eV or four k-points moved r²SCAN's shifts by at most 0.01 eV, or 2% of their mean size. Between gases, such shifts were within about 5% of those of PySCF with all electrons, though each metal had only two or three gases. No larger cell was tried, and no second code has repeated a film.", "lab_check": "Against hydroxyls' measured O 1s shifts in eight crystalline hydroxides and oxyhydroxides, r²SCAN's were 14% (0.16 eV) off on average, mostly too small, which passes our bar of 25%. LAK's and HSE06's were 12% off. In amorphous InGaZnO₄, ZnGa₂O₄ and ZnAl₂O₄, seven separations of O 1s from a metal's line, less the same in that metal's own oxide, were 92% (0.23 eV) off in r²SCAN, which misses that bar, though the sources themselves scatter by 0.1 to 0.3 eV. The shifts of metal–metal bonds in GaSe and InSe had the right sign and were 33% too small, but are too few for a test. No shift at a vacancy or a hydride was checked.", "series": "XPS shifts: added H atoms in amorphous In–Ga–Zn oxide (In:Ga:Zn = 1:2:1)", "cell": {"name": "cell 5, site 161", "atoms_with_no_defect": "In18 Ga36 Zn18 O99", "side_Å": 13.03, "film's_density_g/cm³": 5.66}, "charge": "−1", "hydrogen_is": "a hydroxyl", "atoms_within_4_Å_of_the_defect_or_described_below,_by_their_numbers_in_this_cell,_xyz_in_Å": "H 171: 0.00 0.00 0.00; O 77: -0.65 0.38 0.61; Ga 31: -2.33 -0.37 0.21; Zn 65: 0.11 0.54 2.53; O 161: -1.94 -1.54 -1.14; In 16: 0.07 2.93 0.41; O 109: 1.00 0.63 -2.72; O 126: 2.93 -0.55 -0.47; Ga 35: 2.49 0.76 -1.67; O 164: 2.07 2.33 -0.77; O 144: 1.83 1.41 2.28; O 112: -0.83 2.87 -1.52; O 110: 1.27 -1.05 2.98; Ga 22: -0.89 -2.98 -1.71; O 82: -2.79 -1.48 1.69; Zn 64: -0.09 -0.65 -3.55; O 127: 0.43 -2.34 -2.78; O 153: -3.67 0.78 -0.24; Zn 67: 0.27 2.38 -3.00; O 88: -1.46 0.29 3.56; O 168: 2.36 -3.10 0.80", "about_this_form": ["In r²SCAN this form's highest filled level lies over the conduction edge or within 0.3 eV of it, so in a larger cell the band may take its electrons.", "Its H is bonded as at charge +1, and metals nearby trap the two further electrons. Except in Ga-rich films with no In, such forms nearly always lie over their site's form at +1 in HSE06, even with the Fermi level at the conduction edge."], "atoms": [{"line": "O 1s of atom 77", "is": "a hydroxyl's O", "neighbours_(and_how_many_O_each_metal_has)": "Ga at 1.88 Å (4 O), Zn at 2.07 Å (4 O); H at 0.969 Å", "from_the_defect_Å": 0.97, "in_the_perfect_film": "Ga at 1.81 Å (4 O), Zn at 1.94 Å (4 O), In at 2.00 Å (5 O)", "moved_from_there_Å": 0.34, "initial-state_shift_in_r²SCAN_eV": 1.15, "of_which_the_change_from_the_perfect_film_eV": 1.14, "shift_with_the_hole_eV": {"r²SCAN": 1.83, "LAK": 1.92, "HSE06": 1.83}}, {"line": "In 3d of atom 16", "is": "a metal with a share of the trapped electrons", "neighbours": "O at 2.12 and 2.40 Å; nearest metal Zn at 3.06 Å", "from_the_defect_Å": 2.96, "in_the_perfect_film": "O at 2.00, 2.06, 2.08, 2.32 and 2.39 Å; nearest metal Ga at 2.87 Å", "moved_from_there_Å": 1.49, "s_electrons_gained_in_r²SCAN": 0.35, "initial-state_shift_in_r²SCAN_eV": -0.04, "of_which_the_change_from_the_perfect_film_eV": -0.48, "shift_with_the_hole_eV": {"r²SCAN": -0.7, "LAK": -0.66, "HSE06": -0.75}}], "other_atoms_within_4_Å": {"columns": "the atom (and its neighbours), its distance from the defect in Å, its initial-state shift in r²SCAN, and the change in that from the perfect film, in eV", "rows": ["Ga 31 (4 O) 2.37 0.32 0.44", "Zn 65 (4 O) 2.59 -0.07 0.16", "O 161 (InGa2) 2.73 0.07 0.15", "O 109 (GaZn2, was InGaZn2) 2.96 -0.84 -0.94", "O 126 (InGa2) 3.02 -0.42 -0.11", "Ga 35 (4 O) 3.09 -0.53 -0.40", "O 164 (InGa2Zn) 3.21 -0.57 -0.39", "O 144 (GaZn2, was InGaZn2) 3.24 -0.65 -0.60", "O 112 (InGaZn) 3.35 -0.80 -0.41", "O 110 (Ga2Zn) 3.40 -0.25 -0.09", "Ga 22 (4 O) 3.55 -0.14 0.08", "O 82 (Ga3) 3.59 0.67 0.13", "Zn 64 (4 O) 3.61 -0.55 -0.28", "O 127 (InGaZn) 3.66 -0.36 0.01", "O 153 (Ga2Zn) 3.76 0.01 0.13", "Zn 67 (4 O) 3.84 -0.77 -0.56", "O 88 (InGaZn) 3.85 -0.37 0.09", "O 168 (InGa2) 3.98 0.14 0.04"]}, "initial-state_shifts_in_r²SCAN_of_the_cell's_98_O_other_than_a_hydroxyl's": {"mean_change_from_the_perfect_film_of_the_12_within_4_Å_eV": -0.16, "greatest_eV": {"here": 1.06, "at_the_same_sites_in_the_perfect_film": 1.03}, "number_over_+0.8_eV": {"here": 3, "at_the_same_sites_in_the_perfect_film": 4}}, "rough_addition_to_the_shifts_beside_the_defect_if_it_were_alone,_with_no_background_or_free_carriers,_as_a_point_charge_in_the_film's_calculated_static_permittivity_eV": -0.21, "mean_seconds_for_one_hole_on_16_vCPUs,_with_the_last_two_starting_from_r²SCAN's_orbitals": {"the start in PBEsol": 252, "r²SCAN": 382, "LAK": 401, "HSE06": 2932}, "run_times": ["r²SCAN ground state, with core levels and field gradients, in VASP, 2 runs (171 to 172 atoms): 551 to 807 s each on 16 vCPUs (AMD EPYC).", "single points with a core hole in r²SCAN, then LAK, then HSE06, in VASP, 2 runs (172 atoms): 3,500 to 4,435 s each on 16 vCPUs (AMD EPYC, Intel Xeon).", "LAK ground state, with core levels and field gradients, in VASP (172 atoms): 581 s on 16 vCPUs (Intel Xeon).", "HSE06 ground state, with core levels and field gradients, in VASP (172 atoms): 4,448 s on 16 vCPUs (AMD EPYC)."]}